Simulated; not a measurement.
{"formula": "Ca2IrH5", "space_group": "I4mm", "property": "band gap", "method": {"name": "HSE06, without phonons or spin–orbit coupling, but for the values that name the coupling", "program": "dft", "known_error": "In our tests on nine compounds of Pd, Pt or Ir without moments, none an oxide, fluoride or chloride, HSE06 missed the measured gap by 0.3 eV on average, either way."}, "notes": ["In our tests on eight semiconductors of Ru or Ir, HSE06's gaps were 0.3 eV wider than measured on average, and r²SCAN's were the nearer in six.", "The change that spin–orbit coupling makes to the gap is from HSE06 made self-consistent with it.", "Coordinates of k are in the reciprocal axes of the conventional cell."], "structure": {"cell": {"a": 5.029, "c": 7.429}, "sites": [["Ca", "4b", 0, 0.5, 0], ["Ir", "2a", 0, 0, 0.2455], ["H", "2a", 0, 0, 0.0102], ["H", "8c", 0.2349, 0.2349, 0.2563]], "relaxed_in": "r²SCAN", "starting_structure": "a calculated one, made by putting other elements into a structure from the Materials Project or the Crystallography Open Database and relaxing it with the learned potential PET-OMat"}, "values": {"band_gap_eV": 1.6, "gap_type": "direct", "valence_top_at": "zone-boundary point k = (0.5, 0.5, 0)", "conduction_bottom_at": "zone-boundary point k = (0.5, 0.5, 0)", "least_direct_gap_eV": 1.6, "band_gap_with_spin_orbit_eV": 1.61, "least_direct_gap_with_spin_orbit_eV": 1.61}, "ground_state": {"method": "r²SCAN", "program": "dft", "energy_above_hull_meV_per_atom": 0, "band_gap_eV": 1.04, "band_gap_with_spin_orbit_eV": 1.05, "magnetic_order": "none"}, "run_times": {"this_property": ["HSE06 single point with band energies, 2 runs (8 atoms): 8 s (75 k-points, bands at 1 k-point) and 24 s (6×6×6 k-mesh, bands at 2 k-points) on 16 vCPUs (Intel Xeon).", "HSE06+SOC single point with band energies (8 atoms, 75 k-points, bands at 1 k-point): 45 s on 16 vCPUs (Intel Xeon).", "Together these used 21 vCPU-minutes."]}}